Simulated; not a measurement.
{"formula": "Zr2Au3Ga", "space_group": "Fmmm", "property": "plasma frequency and Fermi velocity", "method": {"name": "r²SCAN", "program": "The DFT code and BoltzTraP2 26.3.1", "known_error": "In our tests on 28 metals, its plasma frequencies missed the measured ones by 13% in the median and were mostly too high, most of all in the magnets Fe and FeSn, at 1.7 and 2.6 times the measured."}, "notes": ["BoltzTraP2 interpolated the bands from 3007 irreducible k-points. The sums over the Fermi surface are at 300 K, without spin–orbit coupling. The plasma frequency is Drude's, unscreened. All electrons are taken to have one mean free path λ, which isn't calculated. Correlations that make electrons heavier are left out."], "values": {"plasma_frequency_eV": 4.98, "rms_fermi_velocity_1e5_m_per_s": 5.98, "resistivity_times_mean_free_path_1e-16_ohm_m2": 12.3, "lowest_plasma_frequency_eV": 3.06, "highest_plasma_frequency_eV": 7.43, "resistivity_times_mean_free_path_along_best_axis_1e-16_ohm_m2": 5.71, "resistivity_times_mean_free_path_along_worst_axis_1e-16_ohm_m2": 30.2}, "structure": {"cell": {"a": 5.929, "b": 9.23, "c": 16}, "sites": [["Zr", "8f", 0.25, 0.25, 0.25], ["Zr", "8g", 0.2454, 0, 0], ["Au", "8i", 0, 0, 0.1704], ["Au", "16m", 0, 0.2413, 0.4143], ["Ga", "8i", 0, 0, 0.3329]], "relaxed_in": "r²SCAN", "starting_structure": "a calculated one from the Alexandria database"}, "ground_state": {"method": "r²SCAN", "program": "dft", "energy_above_hull_meV_per_atom": 43, "magnetic_order": "none"}, "notes_on_the_results": {"notes": ["The plasma frequency is 7.43 eV along a, 3.16 along b and 3.06 along c, with a root mean square of 4.98. On their own k-mesh, these sums have 0.49 states per eV and atom at the Fermi level.", "The resistivity times λ is 5.71 × 10⁻¹⁶ Ω m² along a, 27.9 along b and 30.2 along c, with a harmonic mean of 12.3."]}, "run_times": {"this_property": ["r²SCAN single point with band energies, 11 runs (12 atoms, 245 k-points): from 13 s (bands at 180 k-points) to 51 s (bands at 1,003 k-points) on 16 vCPUs (AMD EPYC), summing to 5.6 min.", "BoltzTraP2, band interpolation and Boltzmann transport, 5 runs (12 atoms, 8 bands): from 5 s (72 irreducible k-points) to 56 s (3,007 irreducible k-points) on 4 vCPUs (Intel Xeon), summing to 82 s.", "Together these used 95 vCPU-minutes."]}}